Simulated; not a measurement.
{"formula": "Sr2ZnPdO5", "space_group": "Cmc2_1", "property": "point defect", "of": {"defect": "Co on Zn's site"}, "method": {"name": "r²SCAN supercell at one k-point, searched from several starting structures in PBEsol, relaxed in VASP, given its energies by single points in our DFT code, corrected for its size, and set against HSE06's band edges", "program": "VASP 6.6.1 for the supercells' structures, with our DFT code for their energies, our DFT code for the band edges and the permittivity, and pydefect 0.10.1 for the correction", "known_error": "Twenty-nine levels of Ti to Cu, nearly all in tetrahedral semiconductors, were 0.2 eV from measured ones on average, but both in gaps of over 3.5 eV were 0.8 too high; formation energies were 0.5 eV off for Schottky and Frenkel pairs, nearly all in halides, and a like calculation of neutral oxygen vacancies was 0.8 eV off. All those tests but the oxygen vacancies' had VASP's energies for the supercells, and not our DFT code's. The cells weren't relaxed again in our DFT code, which would usually change the energies only slightly."}, "notes": ["Charges from +3 to −1 were calculated, in a supercell of 90 atoms whose images lie 10.3 Å apart. There, at one mean-value k-point, away from Γ, VASP relaxed 30 defect structures with PBEsol, and then, with r²SCAN, the best at each charge that the defect held. A relaxation stops, often at its first step in the second functional, once it is predicted to gain under 4 meV more in the first or 8 meV in the second, and that gain is counted. One that runs out of steps may have up to 50 meV left. The size correction (after Kumagai and Oba) uses a static permittivity of 12.5 to 17.6 by axis.", "The remaining notes are on the crystal's structure and ground state.", "The gap of an oxide of Zn, Cd, In or tetravalent Sn in r²SCAN is often half the real one."], "caution": "Some of these results are doubtful; see the notes after them.", "structure": {"cell": {"a": 3.28, "b": 14.184, "c": 10.296}, "sites": [["Sr", "4a", 0, 0.0998, 0], ["Sr", "4a", 0, 0.1297, 0.3717], ["Zn", "4a", 0, 0.4496, 0.2193], ["Pd", "4a", 0, 0.2174, 0.6521], ["O", "4a", 0, 0.0723, 0.6232], ["O", "4a", 0, 0.2745, 0.0289], ["O", "4a", 0, 0.2989, 0.2735], ["O", "4a", 0, 0.358, 0.678], ["O", "4a", 0, 0.4989, 0.3881]], "relaxed_in": "r²SCAN", "starting_structure": "a calculated one from the Alexandria database"}, "values": {"host_band_gap_eV": 1.92, "stable_charges": [3, 1, 0], "further_charges_may_be_stable": true, "transition_levels": [{"charges": "+3/+1", "above_valence_band_eV": 0.17, "below_conduction_band_eV": 1.75}, {"charges": "+1/0", "above_valence_band_eV": null, "below_conduction_band_eV": null}], "formation_energy_with_fermi_level_at_valence_band_top_eV": {"+3": -1.1, "+2": -0.8, "+1": -0.77, "0": null}, "formation_energy_with_fermi_level_in_mid_gap_eV": 0.19, "growth_for_these_energies": {"chemical_potentials_from_elements_at_0_K_eV": {"Co": -3.03, "Zn": -2.88}, "in_equilibrium_with": ["the phases into which the crystal would decompose, in its place", "solid ZnO from the Materials Project", "solid Sr₂Pd₃O₈ from Alexandria", "solid Sr₃ZnPdO₆ (structure by analogy)", "solid ZnCo₂O₄ from the Materials Project", "solid SrPd₃O₄ from the Materials Project"]}, "unpaired_electrons": {"+3": null, "+1": 4, "0": 3}}, "ground_state": {"method": "r²SCAN", "program": "our DFT code", "energy_above_hull_meV_per_atom": 63, "magnetic_order": "none"}, "notes_on_the_results": {"notes": ["Aligned by the mean electrostatic potential, HSE06's valence-band top lies 0.91 eV below r²SCAN's, and its conduction-band bottom 0.35 eV above r²SCAN's, whose gap is 0.65 eV with the supercell's settings. Unless it is said below, a deep level stays put while those edges move, so its depth changes by that edge's shift.", "The formation energies and levels are from single points in our DFT code with r²SCAN, at the same k-point, on the structures that VASP relaxed: the perfect cell's and the defect's at charges of +3, +2, +1, 0 and −1. The elements' energies are our DFT code's too, as the chemical potentials are. The structures, the spins, the orbitals that decide which states count and the relaxation that follows a capture are VASP's. So are r²SCAN's own gap and band edges above.", "The level (+3/+1) takes more than one electron at once (negative U), and there the charge +2 lies 0.13 eV higher.", "At a charge of +1, with four unpaired electrons and 75% of the atoms' spin on one Co, it has 4 O at 1.75 to 2.07 Å, where Zn had 4 O at 1.87 to 2.21 Å. At a charge of 0, with three unpaired electrons and 62% of the atoms' spin on one Co, it has 4 O at 1.77 to 2.03 Å, where Zn had 4 O at 1.87 to 2.21 Å. At a charge of +3, it has 5 O at 1.72 to 2.05 Å, where Zn had 4 O at 1.87 to 2.21 Å. At a charge of −1, with four unpaired electrons and 50% of the atoms' spin on one Co, it has 4 O at 1.75 to 2.01 Å, where Zn had 4 O at 1.87 to 2.21 Å.", "By these energies the crystal can't form from O₂ at 1000 K and 1 bar (−1.10 eV for O), so, of the growths that its competing phases allow, the one that needs the least of that gas is taken, whether or not it is the best. These energies put the crystal 63 meV per atom above its competing phases of other formulas, so it is taken as level with them, which narrows the chemical potentials' range or fixes them.", "At a charge of 0 the defect can capture a hole from the valence-band top, which frees 1.49 eV. Its luminescence isn't settled, since its level (+1/0) turns on whether one of its orbitals moves with a band edge, which is in doubt, so these numbers are only for information. The atoms then move, by 1.4 amu^½ Å in mass-weighted distance, and give 0.30 eV to phonons, so the emission peaks at 1.20 eV. Of that relaxation, 0.17 eV is the correction for the cell's size, mostly for the ions' polarisation beyond it. The motion and its forces are only those within the cell. By the forces that set off that motion, the phonons' mean energy is 50 meV, and so the Huang–Rhys factor is 5.9. That makes the band 0.29 eV wide at half its height in the cold, and 0.33 eV at 300 K. The two states' parabolas cross 1.2 eV up, which is the classical barrier to capture without light. Any error in HSE06's gap passes into these energies.", "Where Co has a partly filled d or f shell, its levels are less sure, since r²SCAN misplaces such a shell. At a charge of +3 a state with four unpaired electrons lay lowest in PBEsol, but had some of its charge in a band. So the one that was kept, with no unpaired electrons, may be an excited state, and that charge more stable than it seems. At a charge of +2 a state with three unpaired electrons lay lowest in PBEsol, but had some of its charge in a band. So the one that was kept, with one unpaired electron, may be an excited state, and that charge more stable than it seems. This method has missed carriers that trap themselves on low-spin Co in its oxides, so it may miss one on Pd here, and a level near a band edge may in truth be deeper. That near the valence-band top, and at so high a charge, (+3/+1) may not lie in the gap at all, given the error of the correction for the cell's size.", "At a charge of −1, but for the move of the conduction-band bottom to HSE06's, electrons are bound hardly more deeply than in the perfect crystal, if at all, and may lie on the host. So that charge isn't counted. Whether a charge more negative than 0 is stable isn't known, since that turns on an energy that this method can't give.", "These numbers aren't settled, and are only for information. With the Fermi level at the valence-band top, the formation energy came out at 0.73 eV at a charge of 0 and 2.33 eV at −1. Counted from the valence-band top, the runs put the level (+1/0) at 1.49 eV and the level (0/−1) at 1.60 eV.", "With the Fermi level less than 0.77 eV above the valence-band top its energy is below zero, so it would form until it had pushed the Fermi level back. No growth is in equilibrium with so unstable a crystal. Its own atoms' chemical potentials are on average 0.06 eV higher than those that are used, and one element's may be many times that, which would shift the formation energies, but not the levels.", "The energy at a charge of 0 and the levels beside it aren't settled, since they turn on whether one of its orbitals shifts with a band edge from r²SCAN to HSE06. The level (+3/+1) lies inside r²SCAN's own valence band, and would leave the gap if it moved with that edge to HSE06's. Only the nearest neighbours are listed, so longer bonds may be left out."]}, "run_times": {"this_property": ["Our DFT code, r²SCAN single point (18 atoms, 81 k-points): 49 s on 4 vCPUs (Intel Xeon).", "Our DFT code, HSE06 single point with band energies (18 atoms, 80 k-points, bands at 4 k-points): 2.2 min on 16 vCPUs (AMD EPYC).", "Our DFT code, r²SCAN single point with band energies (18 atoms, 80 k-points, bands at 4 k-points): 23 s on 4 vCPUs (Intel Xeon).", "Our DFT code, r²SCAN DFPT Γ-point phonons, permittivity and Born charges with their ground state (18 atoms, 120 k-points, further k-points of its own for the field's response): 76 s on 16 vCPUs (AMD EPYC).", "pydefect, finite-size charge corrections, 33 runs: 2 to 3 s each on 4 vCPUs, summing to 71 s.", "Our DFT code, r²SCAN single point, 6 runs (90 atoms, 1 k-point): from 65 s (charged cell) to 3.1 min (spin-polarised, charged cell) on 4 vCPUs (Intel Xeon), summing to 12 min.", "Its runs, timed or not, include those on the perfect crystal, and any on an element, but not those behind its hull of competing phases."]}}